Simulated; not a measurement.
{"formula": "HfZrPdAg", "space_group": "P4mm", "property": "relaxed structure and formation energy", "method": {"name": "r²SCAN", "program": "dft", "known_error": "On alloys and other crystals with few anions or none in our tests, it missed measured formation enthalpies by 0.05 eV per atom and volumes by 1.5% on average. Its competing phases and elements may have used any of our builds. Put on one zero, their energies agreed within 0.13 meV per atom in nine of ten, but about one magnetic run in fifty ended in another state."}, "notes": ["A learned potential took the relaxation's first steps, and DFT finished it. No distortion of lower symmetry was looked for, except any that an order of spins or orbitals brings, so the crystal may be unstable against one.", "The values with spin–orbit coupling rest on a further run, with no atom moved. All the others leave it out.", "The hull is built from a list of measured and predicted phases of these elements, in the same method. Most of those were relaxed by a learned potential and then loosely by DFT, which in a few left the potential's cell as it was.", "In our tests the cohesive energies of 22 transition metals missed by 0.4 eV per atom on average, and a compound carries its elements' errors in proportion.", "The states at the Fermi level are averaged over about 0.1 eV.", "Our list of phases has no other structure of this formula, so none was compared."], "structure": {"cell": {"a": 3.393, "c": 6.606}, "sites": [["Hf", "1a", 0, 0, 0], ["Zr", "1b", 0.5, 0.5, 0.2972], ["Pd", "1b", 0.5, 0.5, 0.7874], ["Ag", "1a", 0, 0, 0.5495]], "relaxed_in": "r²SCAN", "before_relaxation": {"source": "a calculated one from the Alexandria database", "space_group": "P4mm", "cell": {"a": 3.412, "c": 6.653}, "sites": [["Hf", "1a", 0, 0, 0], ["Zr", "1b", 0.5, 0.5, 0.2944], ["Pd", "1b", 0.5, 0.5, 0.7903], ["Ag", "1a", 0, 0, 0.5473]]}}, "values": {"formation_energy_eV_per_atom": -0.407, "energy_above_hull_meV_per_atom": 0, "cohesive_energy_eV_per_atom": 5.16, "band_gap_eV": 0.0, "states_at_fermi_level_per_eV_per_atom": 0.48, "unenhanced_sommerfeld_coefficient_mJ_per_K2_per_mol_of_atoms": 1.13, "density_g_per_cm3": 10.57, "volume_Å3_per_atom": 19.01, "magnetic_order": "none", "formation_energy_with_spin_orbit_eV_per_atom": -0.408, "band_gap_with_spin_orbit_eV": 0.0, "states_at_fermi_level_with_spin_orbit_per_eV_per_atom": 0.48, "dimensions_of_bonding": 3, "is_polar": true, "nearest_neighbours_Å": {"Hf–Pd": 2.78, "Pd–Ag": 2.87, "Zr–Ag": 2.92}, "neighbours": {"Hf": "4 Pd at 2.78 Å, 1 Ag at 2.98 Å, 4 Zr at 3.10 Å and 4 Hf at 3.39 Å", "Zr": "4 Ag at 2.92 Å, 4 Hf at 3.10 Å, 2 Pd at 3.24 and 3.37 Å and 4 Zr at 3.39 Å", "Pd": "4 Hf at 2.78 Å, 4 Ag at 2.87 Å and 2 Zr at 3.24 and 3.37 Å", "Ag": "4 Pd at 2.87 Å, 4 Zr at 2.92 Å, 1 Hf at 2.98 Å and 4 Ag at 3.39 Å"}, "shortest_distances_of_other_pairs_Å": {"Pd–Pd": 3.39}, "lowest_mixture_of_other_formulas": [{"formula": "ZrAg", "space_group": "P4/nmm", "share_of_atoms": 0.333, "formation_energy_eV_per_atom": -0.123, "structure_is_from": "the Materials Project"}, {"formula": "Hf2Pd", "space_group": "I4/mmm", "share_of_atoms": 0.25, "formation_energy_eV_per_atom": -0.514, "structure_is_from": "the Materials Project"}, {"formula": "HfPdAg", "space_group": "Cmcm", "share_of_atoms": 0.25, "formation_energy_eV_per_atom": -0.493, "structure_is_from": "OQMD"}, {"formula": "ZrPd", "space_group": "Cmcm", "share_of_atoms": 0.167, "formation_energy_eV_per_atom": -0.68, "structure_is_from": "the Materials Project"}], "energy_above_that_mixture_meV_per_atom": -1}, "notes_on_the_results": {"notes": ["The formation energy is relative to hcp Hf, ω-Zr (lower in r²SCAN than its usual form), fcc Pd (ferromagnetic in r²SCAN, unlike the real metal; the moments lower that metal by about 10 meV per Pd atom) and fcc Ag.", "No lower state came from starting with parallel or opposed spins."]}, "run_times": {"relaxation_and_ground_state": ["The learned potential PET-MAD, first guess at the structure, which DFT may not use (4 atoms): 9 s on 4 vCPUs (Intel Xeon).", "r²SCAN single point, 11 runs: from 6 s (4 atoms, 432 k-points, light settings) to 31 s (8 atoms, 256 k-points, spin-polarised, light settings) on 4 vCPUs (AMD EPYC), summing to 2.7 min.", "r²SCAN relaxation (4 atoms, 486 k-points, 5 steps): 14 s on 4 vCPUs (AMD EPYC).", "r²SCAN relaxation (4 atoms, 2,744 k-points, 6 steps): 19 s on 16 vCPUs (AMD EPYC).", "r²SCAN single point with band energies (4 atoms, 576 k-points, bands at 270 k-points): 19 s on 4 vCPUs (AMD EPYC).", "r²SCAN single point with density of states (4 atoms, 1,728 k-points): 26 s on 4 vCPUs (AMD EPYC).", "r²SCAN+SOC single point with density of states (4 atoms, 1,728 k-points): 23 s on 16 vCPUs (AMD EPYC).", "Together these used 27 vCPU-minutes."]}}